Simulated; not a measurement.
{"formula": "IrSbS4", "space_group": "C2/m", "property": "band gap", "method": {"name": "HSE06, without phonons or spin–orbit coupling, but for the values that name the coupling", "program": "dft", "known_error": "In our tests on nine compounds of Pd, Pt or Ir without moments, none an oxide, fluoride or chloride, HSE06 missed the measured gap by 0.3 eV on average, either way."}, "notes": ["In our tests on eight semiconductors of Ru or Ir, HSE06's gaps were 0.3 eV wider than measured on average, and r²SCAN's were the nearer in six.", "HSE06's band edges were sought on its k-mesh, at points where the ground state's bands lie at or near their edges, and where its own levels pointed to a narrower gap. So a place that symmetry doesn't fix is usually taken from those bands, and is only rough.", "The change that spin–orbit coupling makes to the gap is from HSE06 made self-consistent with it.", "Coordinates of k are in the reciprocal axes of the conventional cell."], "values": {"band_gap_eV": 1.79, "gap_type": "indirect", "valence_top_at": "near k = (1, 0.28, −0.5)", "conduction_bottom_at": "zone-boundary point k = (1, 0, −0.5)", "least_direct_gap_eV": 2.1, "least_direct_gap_at": "near k = (1, 0.38, −0.5)", "band_gap_with_spin_orbit_eV": 1.77, "least_direct_gap_with_spin_orbit_eV": 2.11}, "structure": {"cell": {"a": 12.655, "b": 3.603, "c": 6.203, "beta": 117.77}, "sites": [["Ir", "2a", 0, 0, 0], ["Sb", "2d", 0, 0.5, 0.5], ["S", "4i", 0.1238, 0, 0.8083], ["S", "4i", 0.3874, 0, 0.7421]], "relaxed_in": "r²SCAN+rVV10", "starting_structure": "a calculated one from the Alexandria database"}, "ground_state": {"method": "r²SCAN+rVV10", "program": "dft", "energy_above_hull_meV_per_atom": 0, "band_gap_eV": 1.2, "band_gap_with_spin_orbit_eV": 1.19, "magnetic_order": "none"}, "run_times": {"this_property": ["HSE06 single point with band energies, 2 runs (6 atoms): 9 s (36 k-points, bands at 3 k-points) and 18 s (135 k-points, bands at 11 k-points) on 16 vCPUs (AMD EPYC).", "HSE06+SOC single point with band energies (6 atoms, 36 k-points, bands at 3 k-points): 28 s on 16 vCPUs (AMD EPYC).", "Together these used 15 vCPU-minutes."]}}